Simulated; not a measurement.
{"formula": "UB4", "space_group": "P4/mbm", "property": "relaxed structure and ground state", "method": {"name": "r²SCAN+rVV10", "program": "dft", "spin_orbit_shift_from": {"band gap": "r²SCAN+rVV10+SOC", "formation energy": "r²SCAN+rVV10+SOC"}, "in_general": "The crystal is relaxed with density functional theory in a plane-wave PAW code, using r²SCAN+rVV10, with spin. That is r²SCAN, a meta-GGA functional, with the nonlocal rVV10 term for dispersion forces. DFT starts from a learned potential's guess (PET-MAD or PET-OMat) where that lies near the starting structure, and from the starting structure too where the guess goes far. A few collinear magnetic orders are tried wherever a moment survives, and the relaxation keeps the starting symmetry unless such an order lowers it. All this is at 0 K, for perfectly ordered crystals, without zero-point energy, spin–orbit coupling or a Hubbard U.", "caveats": ["The moments on uranium are the spins alone, without the orbital moment, which opposes the spin and is usually as large or larger. The real moments on uranium, and their order, may be quite different, and in many such metals they vanish.", "DFT can miss strong correlation in the 5f bands of uranium, so the real states at the Fermi level may be quite different.", "In our tests, r²SCAN's volumes for metals with moments on uranium ran from 4% too small to 7% too large."]}, "notes": ["A partly filled 5f shell has several states in r²SCAN, and a calculation can end in one that is up to 0.1 eV per atom above the lowest, with another gap and another ranking of the magnetic orders. In our tests, r²SCAN's volumes for metals with moments on uranium ran from 4% too small to 7% too large.", "The moments on uranium are the spins alone, without the orbital moment, which opposes the spin and is usually as large or larger. The real moments on uranium, and their order, may be quite different, and in many such metals they vanish.", "Uranium has no stable isotope, so this crystal is radioactive."], "caution": "Some of these results are doubtful; see the notes after them.", "values": {"volume_Å3_per_atom": 10.03, "density_g_per_cm3": 9.31, "formation_energy_eV_per_atom": -0.554, "cohesive_energy_eV_per_atom": 6.8, "band_gap_eV": 0.0, "formation_energy_with_spin_orbit_eV_per_atom": -0.56, "band_gap_with_spin_orbit_eV": 0.0, "magnetic_order": "antiferromagnetic", "net_spin_moment_μB_per_formula_unit": 0.0, "largest_atomic_spin_moment_μB": 1.82}, "structure": {"cell": {"a": 7.081, "c": 4.002}, "sites": [["U", "4g", 0.1887, 0.6887, 0], ["B", "4e", 0, 0, 0.2003], ["B", "4h", 0.4123, 0.9123, 0.5], ["B", "8j", 0.0378, 0.1776, 0.5]], "relaxed_in": "r²SCAN+rVV10", "starting_structure": "a measured one from the Crystallography Open Database", "before_relaxation": {"space_group": "P4/mbm", "cell": {"a": 7.08, "c": 3.978}, "sites": [["U", "4g", 0.19, 0.69, 0], ["B", "4e", 0, 0, 0.213], ["B", "4h", 0.414, 0.914, 0.5], ["B", "8j", 0.042, 0.174, 0.5]]}}, "measured": ["Measured at an unlisted temperature: a = 7.080 Å and c = 3.978 Å (Blum and Bertaut, Acta Crystallographica, 1954; COD 1008113). The relaxed volume is 0.6% larger. In the measured cell, the relaxed fractional coordinates put every atom within 0.06 Å of its measured place."], "notes_on_the_results": {"notes": ["Relaxed UB₄: space group P4/mbm, 20 atoms in the primitive cell, 10.03 Å³ per atom, 9.31 g/cm³", "Neighbours: U has 18 B at 2.70 to 3.00 Å and 5 U (4 at 3.65 and 1 at 3.78 Å). B1 has 5 B (1 at 1.60 and 4 at 1.76 Å) and 4 U at 2.70 Å. B2 has 3 B (2 at 1.70 and 1 at 1.76 Å) and 6 U (4 at 2.89 and 2 at 3.00 Å). B3 has 5 B (1 at 1.70, 2 at 1.76 and 2 at 1.82 Å) and 4 U (2 at 2.73 and 2 at 2.79 Å).", "Formation energy: −0.554 eV per atom, from α-U (space group Cmcm) and α-rhombohedral B (space group R-3m).", "Cohesive energy: 6.80 eV per atom, from free atoms. The elements' own are U 6.01, B 6.30. U's measured enthalpy of sublimation is 5.5 eV (the OECD NEA's Chemical Thermodynamics). The method's error in an element's own can carry over to a compound's. The calculated values leave out spin–orbit coupling, which hardly changes the cohesive energy of this crystal. That estimate combines the change in its formation energy with those in the elements' own cohesive energies.", "Magnetism: antiferromagnetic, with no net moment. Spins are opposed in half of the U–U pairs at 3.65 Å and in all at 3.78 Å. The spins form alternating (101) layers, 1.7 Å apart. The moments within atomic spheres, whose radii are about 0.4 of each atom's shortest bond and so grow with it, are U ±1.82 μB.", "This is the lowest state found from 12 collinear starts. On the structure relaxed from parallel spins, rougher runs with fewer k-points give the states these energies in meV per U, by the share of U–U pairs that are opposed: this order (half at 3.64 Å, all at 3.76 Å and none at 4.00 Å), −30; half at 3.64 Å, all at 3.76 Å and all at 4.00 Å, −26; none at 3.64 Å, none at 3.76 Å and all at 4.00 Å, −23; all at 3.64 Å, none at 3.76 Å and all at 4.00 Å, −15.5; parallel, 0. With each relaxed and with the full k-points, this state lies 45 meV per U below parallel spins. The list leaves out further states, from +0.6 up.", "The fillings of the 5f orbitals in these states weren't compared, so some of the difference between them may not be a coupling of the spins. A test from parallel spins can end in the filling that they have here, and so can't rule that out.", "This order strains the crystal by up to 0.2% and shifts atoms by up to 0.01 Å, which is averaged out in the structure above.", "Band gap (r²SCAN+rVV10): none, or under 0.05 eV, as the valence and conduction bands touch or nearly do. They are at most 0.01 eV apart, and the search goes no further. The density of states at the Fermi level, averaged over about 0.1 eV, is 0.13 per eV per atom. DFT can miss strong correlation in the 5f bands of uranium, so the real states at the Fermi level may be quite different.", "Band gap in r²SCAN+rVV10, with spin–orbit coupling: none, as the valence and conduction bands overlap by at least 0.16 eV. Without it there is none, as they touch. The coupling raises the density of states at the Fermi level by 0.21 per eV per atom, to 0.34.", "Spin moments in μB with the coupling (and without it, on the same k-mesh), given without their signs, and started from the ground state's own along c: U 1.53 (1.82). Orbital moments aren't counted.", "In r²SCAN+rVV10 the coupling lowers the formation energy by 0.006 eV per atom, to −0.560."]}, "run_times": {"this_calculation": ["r²SCAN+rVV10 single point, 2 runs (20 atoms): 19 s (160 k-points, light settings) and 66 s (48 k-points, spin-polarised) on 4 vCPUs (Intel Xeon).", "r²SCAN+rVV10 single point, 15 runs (spin-polarised): from 22 s (20 atoms, 192 k-points, light settings) to 6.3 min (20 atoms, 450 k-points) on 16 vCPUs, summing to 19 min.", "r²SCAN+rVV10 relaxation, 4 runs (20 atoms, spin-polarised): from 2.1 min (180 k-points, 6 steps) to 8.3 min (450 k-points, 8 steps) on 16 vCPUs (AMD EPYC), summing to 17 min.", "r²SCAN+rVV10 single point with band energies, 4 runs (20 atoms, 450 k-points, spin-polarised): from 4.7 min (bands at 589 k-points) to 7.1 min (bands at 10 k-points) on 16 vCPUs, summing to 25 min.", "r²SCAN+rVV10 single point with density of states (20 atoms, 108 k-points, 864-point k-mesh for the density of states, spin-polarised): 2.5 min on 16 vCPUs (AMD EPYC).", "r²SCAN+rVV10+SOC single point with density of states (20 atoms, 108 k-points, 864-point k-mesh for the density of states): 6.8 min on 16 vCPUs (AMD EPYC).", "r²SCAN+rVV10+SOC single point with band energies (20 atoms, 108 k-points, bands at 16 k-points): 4.3 min on 16 vCPUs (AMD EPYC).", "Together these used 20 vCPU-hours."]}}